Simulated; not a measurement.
{"formula": "TiMoAl6", "space_group": "P4/mmm", "property": "orbital make-up of the electronic states", "method": {"name": "r²SCAN, with Löwdin's projections of the states", "program": "our DFT code", "known_error": "In our tests on 61 crystals, our DFT code and VASP agreed within 0.05 eV on a centre and 1 point on a share nine times in ten, but another choice of orbitals often changes a share by 10 to 60% of itself, and typically moves a centre by 0.1 eV, or by 0.3 for an early metal's d and 0.7 for a metal's p."}, "notes": ["Our DFT code projects the states on free atoms' orbitals, made orthogonal by Löwdin's method, and our own script averages over energy, so counts and shares are approximate.", "A shell's centre is the mean energy of the middle 80% of its filled states, over all its element's atoms, and its marks are the means around their 10% and 90% points. Its count includes its share of the bonds, so a formally empty shell has one too.", "Energies are from the Fermi level, and states are counted down to −17 eV. A shell may have gaps between its marks, so its centre is a mean and needn't be a level. Weight in a distant band can pull a mark far out, and the centre too.", "Densities of states are of both spins, and are converged to about 5%, except beside narrow peaks and in dips. Those at the Fermi level are averaged over about 0.1 eV, so beside a steep edge they take in its tail.", "The rest of the states lies in shells that aren't named, such as most elements' outer s, or in no orbital, as between the atoms. Most metals' empty p shells aren't projected on, so their neighbours' counts and shares take in part of that weight."], "structure": {"cell": {"a": 3.795, "c": 8.414}, "sites": [["Ti", "1a", 0, 0, 0], ["Mo", "1d", 0.5, 0.5, 0.5], ["Al", "1b", 0, 0, 0.5], ["Al", "1c", 0.5, 0.5, 0], ["Al", "4i", 0, 0.5, 0.2482]], "relaxed_in": "r²SCAN", "starting_structure": "a calculated one from the Materials Project"}, "values": {"filled_shells": {"Ti 3d": {"electrons_per_atom": 3.2, "centre_eV": -1.65, "lower_mark_eV": -4.5, "upper_mark_eV": -0.3}, "Mo 4d": {"electrons_per_atom": 5.7, "centre_eV": -2.69, "lower_mark_eV": -5.5, "upper_mark_eV": -1.0}, "Al 3p": {"electrons_per_atom": 2.1, "centre_eV": -4.16, "lower_mark_eV": -8.3, "upper_mark_eV": -1.3}}, "states_at_the_fermi_level_per_eV_per_atom": 0.22, "mean_states_per_eV_per_atom_in_ranges_from_the_fermi_level": {"−1.5 to 0 eV": 0.4, "−0.3 to 0 eV": 0.26, "0 to 0.3 eV": 0.24, "0 to 1.5 eV": 0.46}, "shares_at_the_fermi_level_percent": {"Ti 3d": 47, "Al 3p": 28, "Mo 4d": 20, "the rest": 5}, "states_at_the_fermi_level_per_eV_per_atom_of_its_element": {"Ti 3d": 0.83, "Mo 4d": 0.35, "Al 3p": 0.083}}, "ground_state": {"method": "r²SCAN", "program": "our DFT code", "energy_above_hull_meV_per_atom": 0, "magnetic_order": "none"}, "notes_on_the_results": {"notes": ["Within 1.5 eV of the Fermi level the density of states, per eV and atom and averaged over about 0.1 eV, is highest (0.74) at the lower end of that range. Within 1.5 eV of the Fermi level it is lowest (0.19) at +0.05 eV."]}, "run_times": {"this_property": ["Our DFT code, r²SCAN single point with density of states (8 atoms, 405 k-points, 2,312-point k-mesh for the density of states): 21 s on 4 vCPUs (AMD EPYC)."]}}